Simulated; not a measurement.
{"formula": "NaPaOSe2", "space_group": "Cmcm", "property": "relaxed structure and formation energy", "method": {"name": "r²SCAN", "program": "dft", "known_error": "On compounds of Pa to Cm in our tests, with or without rVV10, it missed over 50 measured formation enthalpies by 0.07 to 0.08 eV per atom and 147 volumes by 2.2% on average. Its competing phases and elements may have used any of our builds. Put on one zero, their energies agreed within 0.13 meV per atom in nine of ten, but about one magnetic run in fifty ended in another state."}, "notes": ["A learned potential took the relaxation's first steps, and DFT finished it. No distortion of lower symmetry was looked for, except any that an order of spins or orbitals brings, so the crystal may be unstable against one.", "The values with spin–orbit coupling rest on a further run, with no atom moved. All the others leave it out. With Pa to Cm we haven't tested the coupling's effect on the formation energy against measurement, and it can differ much between functionals and between programs.", "The hull is built from a list of measured and predicted phases of these elements, in the same method. Most of those were relaxed by a learned potential and then loosely by DFT, which in a few left the potential's cell as it was.", "In our tests the cohesive energies of Th to Cm missed by up to 1 eV per atom.", "Our list of phases has no other structure of this formula, so none was compared.", "Few compounds of Pa have been made, so a missing competing phase is likelier than usual.", "Protactinium has no stable isotope, so this crystal is radioactive.", "The gap in r²SCAN is typically 20 to 30% too narrow, by our tests.", "With spin–orbit coupling a gap in r²SCAN is usually too narrow, so it needn't be nearer the real one than the gap without."], "structure": {"cell": {"a": 3.734, "b": 14.159, "c": 8.639}, "sites": [["Na", "4a", 0, 0, 0], ["Pa", "4c", 0, 0.2661, 0.25], ["O", "4c", 0, 0.8388, 0.25], ["Se", "8f", 0, 0.3519, 0.5596]], "relaxed_in": "r²SCAN", "before_relaxation": {"source": "a calculated one from the Alexandria database", "space_group": "Cmcm", "cell": {"a": 3.746, "b": 14.29, "c": 8.678}, "sites": [["Na", "4a", 0, 0, 0], ["Pa", "4c", 0, 0.2659, 0.25], ["O", "4c", 0, 0.8388, 0.25], ["Se", "8f", 0, 0.3511, 0.56]]}}, "values": {"formation_energy_eV_per_atom": -2.152, "energy_above_hull_meV_per_atom": 45, "cohesive_energy_eV_per_atom": 5.22, "band_gap_eV": 1.17, "gap_is_direct": true, "least_direct_gap_eV": 1.17, "density_g_per_cm3": 6.22, "volume_Å3_per_atom": 22.84, "magnetic_order": "none", "formation_energy_with_spin_orbit_eV_per_atom": -2.167, "band_gap_with_spin_orbit_eV": 1.01, "least_direct_gap_with_spin_orbit_eV": 1.01, "dimensions_of_bonding": 3, "is_polar": false, "nearest_neighbours_Å": {"Pa–O": 2.13, "Na–Se": 2.85}, "neighbours": {"Na": "4 Se at 2.85 Å and 2 O at 3.14 Å", "Pa": "2 O at 2.13 Å (122° apart) and 6 Se (2 at 2.94 and 4 at 3.00 Å)", "O": "2 Pa at 2.13 Å (122° apart) and 2 Na at 3.14 Å", "Se": "2 Na at 2.85 Å and 3 Pa (1 at 2.94 and 2 at 3.00 Å)"}, "shortest_distances_of_other_pairs_Å": {"Na–Na": 3.73, "Pa–Pa": 3.73}, "lowest_mixture_of_other_formulas": [{"formula": "Na3PaSe4", "space_group": "P2/c", "share_of_atoms": 0.533, "formation_energy_eV_per_atom": -1.55, "structure_is_by_analogy": true}, {"formula": "Pa2O4Se", "space_group": "R-3m", "share_of_atoms": 0.311, "formation_energy_eV_per_atom": -3.412, "structure_is_from": "Alexandria"}, {"formula": "PaSe3", "space_group": "P2_1/m", "share_of_atoms": 0.089, "formation_energy_eV_per_atom": -1.369, "structure_is_by_analogy": true}, {"formula": "PaOSe", "space_group": "P4/nmm", "share_of_atoms": 0.067, "formation_energy_eV_per_atom": -2.81, "structure_is_by_analogy": true}], "energy_above_that_mixture_meV_per_atom": 45}, "notes_on_the_results": {"notes": ["Through its 2 O and 4 Se, Na shares edges with 2 Na and 6 Pa, and corners with 2 Na (Na–O–Na 87°) and 4 Pa. Through its 2 O and 6 Se, Pa shares faces with 2 Pa, edges with 6 Na and 4 Pa, and corners with 4 Na.", "The formation energy is relative to bcc Na, tetragonal Pa, O₂ molecules and trigonal Se.", "No moments survive from a start with parallel spins.", "The band gap is direct, at the zone-boundary point k = (0, 1, 0). The conduction bands are as low at a point near k = (0, 1, 0.17), to within 0.01 eV. Here k is in the reciprocal axes of the conventional cell."]}, "run_times": {"relaxation_and_ground_state": ["The learned potential PET-MAD, first guess at the structure, which DFT may not use (10 atoms): 17 s on 4 vCPUs (AMD EPYC).", "r²SCAN single point, 3 runs (10 atoms): from 11 s (48 k-points) to 19 s (192 k-points) on 4 vCPUs (Intel Xeon), summing to 45 s.", "r²SCAN relaxation (10 atoms, 40 k-points, 6 steps): 16 s on 4 vCPUs (Intel Xeon).", "r²SCAN single point with band energies, 3 runs (10 atoms, 40 k-points): from 13 s (bands at 11 k-points) to 27 s (bands at 87 k-points) on 4 vCPUs, summing to 58 s.", "r²SCAN+SOC single point with band energies, 2 runs (10 atoms, 48 k-points): 9 s (bands at 10 k-points) and 18 s (with a search for the band edges over many further k-points) on 16 vCPUs (Intel Xeon).", "Together these used 16 vCPU-minutes."]}}